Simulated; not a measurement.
{"formula": "Sr2MgOsO6", "space_group": "I4/m", "property": "Bader charges", "method": {"name": "r²SCAN, with Bader's analysis of the density", "program": "our DFT code", "known_error": "In our tests on over 100 crystals, our DFT code's and VASP's mean charges of an element differed by 0.01 e in the median, and by about 0.3 e at most, in perchlorates, where our DFT code's match a calculation with all the electrons."}, "notes": ["A Bader charge is not an oxidation state: in a salt it's usually smaller, and in an alloy it also counts how the atoms share the space.", "Our own script averages the atoms' charges, and gives any maximum of the density on a bond between two like atoms of a non-metal or metalloid to those atoms.", "Electrons between the atoms, as in an electride, count as an atom's unless the density has a maximum there.", "The values leave out spin–orbit coupling.", "The remaining notes are on the crystal's structure and ground state.", "Without a U, r²SCAN can turn an insulating oxide or halide with moments into a metal.", "The magnetic orders were compared without spin–orbit coupling, which is strong on Os, and can change which is lowest.", "r²SCAN can give a metal moments that are too large, or that the real one lacks, and can choose the wrong order."], "caution": "The crystal's structure or ground state is in some doubt; see the notes after the results.", "structure": {"cell": {"a": 5.548, "c": 7.934}, "sites": [["Sr", "4d", 0, 0.5, 0.25], ["Mg", "2a", 0, 0, 0], ["Os", "2b", 0, 0, 0.5], ["O", "4e", 0, 0, 0.258], ["O", "8h", 0.2286, 0.2873, 0]], "relaxed_in": "r²SCAN", "starting_structure": "a calculated one from the Materials Project"}, "values": {"mean_charges_e": {"Sr": 1.64, "Mg": 1.77, "Os": 2.54, "O": -1.26}, "mean_basin_volumes_Å3": {"Sr": 15.7, "Mg": 4.4, "Os": 9.6, "O": 12.8}}, "ground_state": {"method": "r²SCAN", "program": "our DFT code", "energy_above_hull_meV_per_atom": 0, "magnetic_order": "ferromagnetic"}, "notes_on_the_results": {"notes": ["The remaining notes are on the crystal's structure and ground state.", "The Os ions lie on a symmetry axis and, by a rough count from the net moment, may have their d level partly filled. Uniform strains that split it led to no clearly lower state, but no run started from a Jahn–Teller distortion that alternates from ion to ion. So r²SCAN could have missed a gap that needs such a distortion, or an order of the orbitals or charges."]}, "run_times": {"this_property": ["Our DFT code, r²SCAN single point with Bader charges (10 atoms, 1,024 k-points, spin-polarised): 22 s on 16 vCPUs (AMD EPYC)."]}}